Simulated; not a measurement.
{"formula": "Er2S3", "space_group": "P2_1/m", "property": "the band gap in the modified Becke–Johnson potential, a semilocal stand-in for a hybrid", "method": {"name": "the mBJ potential, starting from the crystal as relaxed in r²SCAN", "program": "VASP 6.6.1", "run_in": "mBJ", "in_general": "Tran and Blaha's potential (2009) is made for gaps. It is self-consistent on the ground state's structure and magnetic order, without spin–orbit coupling. In our tests against measured gaps, it erred by 0.2 eV without bias for 29 common s–p semiconductors, where r²SCAN was 0.55 too low. mBJ averaged 0.7 too low for wide-gap insulators, 0.4 for empty d shells and 1.3 for copper(I). Open d shells can be far off. VASP gives the potential and its levels, and our own scripts find the band edges.", "caveats": ["The authors of mBJ fitted its two parameters to the measured band gaps of 23 solids, and this crystal may have been among them.", "Our PAW files hold the 4f electrons of Er in the core, as those of a trivalent ion, so its 4f moments and levels are left out unless a method treats that shell by name."]}, "structure": {"cell": {"a": 10.077, "b": 3.975, "c": 17.489, "beta": 98.64}, "sites": [["Er", "2e", 0.0131, 0.25, 0.1006], ["Er", "2e", 0.3112, 0.25, 0.4797], ["Er", "2e", 0.3124, 0.25, 0.7793], ["Er", "2e", 0.3758, 0.25, 0.0701], ["Er", "2e", 0.6699, 0.25, 0.7183], ["Er", "2e", 0.9515, 0.25, 0.3852], ["S", "2e", 0.1328, 0.25, 0.969], ["S", "2e", 0.1815, 0.25, 0.3187], ["S", "2e", 0.2309, 0.25, 0.6273], ["S", "2e", 0.4477, 0.25, 0.9247], ["S", "2e", 0.4928, 0.25, 0.2322], ["S", "2e", 0.5485, 0.25, 0.5759], ["S", "2e", 0.7898, 0.25, 0.8681], ["S", "2e", 0.8624, 0.25, 0.2174], ["S", "2e", 0.8844, 0.25, 0.5323]], "relaxed_in": "r²SCAN", "starting_structure": "a measured one from the Crystallography Open Database"}, "values": {"band_gap_in_mBJ_in_eV": 2.37, "excess_of_the_least_direct_gap_over_the_band_gap_in_mBJ_in_eV": 0}, "notes_on_the_results": {"notes": ["Band gap in mBJ, by VASP, on the structure that r²SCAN gave: 2.37 eV, direct, at Γ.", "The potential's strength c, which follows from the cell's mean of |∇ρ|/ρ, is 1.27. Becke and Johnson's own potential has c = 1.", "Band gap in r²SCAN itself, by our DFT code in the ground state: 1.81 eV, direct, at Γ."]}, "run_times": {"this_calculation": ["VASP, mBJ ground state and band-edge search (30 atoms, 16 k-points): 62 min on 16 vCPUs (AMD EPYC)."]}}